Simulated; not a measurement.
{"formula": "SrZn2Br6", "space_group": "C2/c", "property": "refractive index and optical absorption", "method": {"name": "r²SCAN+rVV10 by independent particles, moved to HSE06's gap, without excitons, local fields, phonons or spin–orbit coupling", "program": "dft", "known_error": "In our tests on 54 crystals with direct gaps over 1.2 eV, it missed the refractive index measured below the gap by 3% on average, while Abbe numbers were about a quarter too high, and absorption near the edge was often only half the measured."}, "notes": ["The onsets rest on HSE06's gap, which is too narrow in such halides, and leave out excitons, which lower a real edge and so take back part of that error. In our tests on five, that gap lay from 1.5 eV under the measured edge of absorption to 0.3 above it.", "The remaining notes are on the crystal's structure and ground state.", "The gap of a halide in r²SCAN+rVV10 is typically 25 to 35% too narrow, by our tests."], "caution": "Some of these results are doubtful; see the notes after them.", "structure": {"cell": {"a": 13.556, "b": 12.402, "c": 6.963, "beta": 102.84}, "sites": [["Sr", "4e", 0, 0.1258, 0.25], ["Zn", "8f", 0.1918, 0.4269, 0.2776], ["Br", "8f", 0.1228, 0.0762, 0.6623], ["Br", "8f", 0.1299, 0.2743, 0.0819], ["Br", "8f", 0.1385, 0.4118, 0.5857]], "relaxed_in": "r²SCAN+rVV10", "starting_structure": "a calculated one from the Alexandria database"}, "values": {"refractive_index_at_long_wavelengths": 1.82, "electronic_permittivity": 3.3, "refractive_index_at_589_nm": 1.86, "refractive_index_at_589_nm_by_polarisation": {"nearly perpendicular to the bc plane": 1.84, "along b": 1.85, "at 7° from c": 1.87}, "birefringence_at_long_wavelengths": 0.029, "birefringence_at_589_nm": 0.032, "abbe_number": 31, "onset_of_direct_absorption_at_1_per_μm_eV": 4.8, "onset_above_band_gap_eV": 0.09, "onset_of_direct_absorption_at_10_per_μm_eV": 5.54, "direct_absorption_at_589_nm_per_μm": 0, "efficiency_of_an_ideal_solar_cell_0.5_μm_thick_by_direct_absorption_percent": 0.0}, "ground_state": {"method": "r²SCAN+rVV10", "program": "dft", "energy_above_hull_meV_per_atom": 47, "magnetic_order": "none"}, "notes_on_the_results": {"notes": ["Every transition is moved up by 0.74 eV, which makes the least direct gap 4.72 eV, as in HSE06. That is also its band gap, to within 0.02 eV.", "The transition across r²SCAN+rVV10's least direct gap, at Γ, is allowed: its Kane energy 2|p|²/m is 1.93 eV, as a mean over polarisations. Another strong transition lies only 0.14 eV higher, and isn't counted.", "Some polarisation reaches 1 per μm at 4.73 eV, and at 4.88 eV all of them do, a spread of 0.15 eV. The first polarisation lies at 5° from a and the last nearly perpendicular to the ab plane, 90° apart.", "Up to 12 eV, the mean ε₂, smoothed by 0.1 eV, has a peak of 4.6 at 8.3 eV.", "Spin–orbit coupling, which is left out, narrows the band gap by 0.09 eV, and may move the onsets by as much."]}, "run_times": {"this_property": ["HSE06 single point with band energies (18 atoms, 12 k-points, bands at 4 k-points): 23 s on 16 vCPUs (Intel Xeon).", "r²SCAN+rVV10 single point with independent-particle optics (18 atoms, 30 k-points, 15-point k-mesh for the optics, 185 bands, k·p interpolation between the k-points): 2.1 min on 4 vCPUs (Intel Xeon).", "r²SCAN+rVV10 single point with independent-particle optics (18 atoms, 30 k-points, 1 k-point for the optics, 58 empty bands): 16 s on 16 vCPUs (Intel Xeon).", "Together these used 19 vCPU-minutes."]}}